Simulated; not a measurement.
{"formula": "Rb2EuF6", "space_group": "P-3m1", "property": "refractive index and optical absorption", "method": {"name": "r²SCAN by independent particles, moved to HSE06's gap, without excitons, local fields, phonons or spin–orbit coupling", "program": "dft", "known_error": "We have no test on magnets, and in our tests on 54 other crystals with direct gaps over 1.2 eV, it missed the refractive index measured below the gap by 3% on average."}, "notes": ["Spin–orbit coupling, which is left out, splits a partly filled f shell, and may change the gap and this spectrum markedly.", "The onsets share the error of HSE06's gap. We have no test on trivalent europium, whose empty 4f level may set the gap, and in our tests on three chalcogenides of divalent europium, whose gaps start from 4f levels, HSE06 was 1 to 1.5 eV narrower than the measured gap.", "The remaining notes are on the crystal's structure and ground state.", "r²SCAN puts Eu's filled 4f levels too high, which narrows the gap of a compound of divalent Eu or closes it, and its volume can be 5% too small. It also binds trivalent Eu too weakly, by about 0.6 eV for each Eu atom beyond its usual error, in our test against measurement.", "Beside the open 4f shell of trivalent Ce, Eu or Yb, the gap in r²SCAN usually opens at the 4f levels, and was 4 to 8 times too narrow in our tests on five oxides.", "r²SCAN can choose the wrong magnetic order, or give one to a crystal that really has none."], "caution": "Some of these results are doubtful; see the notes after them.", "values": {"refractive_index_at_long_wavelengths": 1.65, "electronic_permittivity": 2.71, "refractive_index_at_589_nm": 1.79, "refractive_index_at_589_nm_by_polarisation": {"across c": 1.85, "along c": 1.67}, "birefringence_at_long_wavelengths": 0.097, "birefringence_at_589_nm": 0.207, "abbe_number": null, "onset_of_direct_absorption_at_1_per_μm_eV": 2.18, "onset_above_band_gap_eV": 0.22, "onset_of_direct_absorption_at_10_per_μm_eV": 2.69, "direct_absorption_at_589_nm_per_μm": 0.74, "efficiency_of_an_ideal_solar_cell_0.5_μm_thick_by_direct_absorption_percent": 16.9}, "structure": {"cell": {"a": 6.323, "c": 4.665}, "sites": [["Rb", "2d", "1/3", "2/3", 0.2879], ["Eu", "1a", 0, 0, 0], ["F", "6i", 0.167, 0.833, 0.7656]], "relaxed_in": "r²SCAN", "starting_structure": "a calculated one from the Alexandria database"}, "ground_state": {"method": "r²SCAN", "program": "dft", "energy_above_hull_meV_per_atom": 20, "magnetic_order": "ferromagnetic", "kind_of_order_is_decided_in_this_method": false}, "notes_on_the_results": {"notes": ["Every transition is moved up by 1.41 eV, which makes the least direct gap 2.02 eV, as in HSE06. The band gap in HSE06 is 1.97 eV, and without phonons nothing is absorbed between the two.", "The transition across r²SCAN's least direct gap, at M, is forbidden or nearly so: its Kane energy 2|p|²/m is under 0.01 eV. No transition at that point up to 3.0 eV higher has a mean Kane energy of 1 eV.", "Some polarisation reaches 1 per μm at 2.05 eV, and at 2.66 eV all of them do, a spread of 0.60 eV. By axis, it is first reached at 2.08 eV across c and 2.62 eV along c. In between, the strongest absorption falls back to 1.0 per μm, at 2.13 eV.", "Up to 9 eV, the mean ε₂, smoothed by 0.1 eV, has 5 peaks, of which the lowest in energy and the most prominent are 1.1 at 2.8 eV, 2.4 at 3.9 eV, 3.2 at 4.5 eV and 0.56 at 8.5 eV.", "Light of 589 nm lies above the direct gap, so the index there is the real part of a complex one, which we haven't tested and which can change fast with the wavelength. The mean index rises by 0.2083 from 656 to 486 nm, for an Abbe number of 3.8, which doesn't count, since the crystal absorbs at or near those wavelengths.", "Sunlight (AM1.5G) offers 15.4 mA/cm² above the band gap of 1.97 eV, of which a film 500 nm thick on a mirror, with no reflection at its front, absorbs 11.1 by direct transitions. With only the radiative loss of a perfect absorber with that gap, a film's efficiency would be 16.9%. That is as uncertain as the absorption near the edge.", "The shift exceeds the gap that it corrects, so the strength of the absorption near the edge is uncertain. Where that absorption is strong, the index is uncertain too, even at long wavelengths. In a magnet one shift for all transitions is crude, and those within an ion's own shell, which colour many such crystals, are missing. Its magnetic order, with its orbitals, has less symmetry than the given structure, and so adds to any difference between polarisations. Domains, or warmth, would average that part out. r²SCAN misplaces the f levels of Eu, so the transitions from or to them are unreliable.", "The order of its spins splits polarisations that the given structure makes alike, so the spread of the onsets is unsure, and the birefringence may owe something to that order.", "The remaining notes are on the crystal's structure and ground state.", "The crystal lies 20 meV per atom above another structure of this formula, one built by analogy with a form of Rb₂TbF₆, in space group C2/c.", "Its Eu has a moment of about 6 μB, which marks it as trivalent, or nearly so. The real trivalent ion has no moment in its ground state, since its orbital moment, which is left out here, cancels its spin. r²SCAN also puts its one empty majority-spin 4f level at or just above the Fermi level, which closes any real gap or makes it far too narrow.", "The magnetic order is undecided, since the lowest states are too close to rank with confidence.", "A distortion to a lower symmetry strains the crystal by up to 1.5% and shifts atoms by up to 0.05 Å, which is averaged out in the structure that is given."]}, "run_times": {"this_property": ["HSE06 single point with band energies (9 atoms, 50 k-points, bands at 5 k-points, spin-polarised): 28 s on 16 vCPUs (Intel Xeon).", "r²SCAN single point with independent-particle optics (9 atoms, 240 k-points, 120-point k-mesh for the optics, 86 bands, k·p interpolation between the k-points, spin-polarised): 20 s on 16 vCPUs (Intel Xeon).", "r²SCAN single point with independent-particle optics (9 atoms, 240 k-points, 1 k-point for the optics, 25 empty bands, spin-polarised): 31 s on 16 vCPUs (Intel Xeon).", "Together these used 21 vCPU-minutes."]}}